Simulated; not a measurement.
{"material": "amorphous P₀.₇Sn₀.₃O₂.₃₅ on InP", "family": "amorphous insulators on silicon, germanium and other cubic channels", "design": {"channel": "InP", "host": "P", "guest": "Sn", "share": 0.3, "nitrogen": 0}, "what": "one periodic stack of amorphous P₀.₇Sn₀.₃O₂.₃₅ and InP(001), with two interfaces", "formula": "In48Sn14O120P72", "method": "A stack is periodic, with two abrupt interfaces on InP(001), and has no native oxide, interlayer, hydrogen or fixed charge. Both of the channel's faces end in In. The insulator has just enough extra anions to take the electrons of the faces' cut bonds. The insulator was melted and quenched between the faces by the learned potential PET-MAD, with every mass set to 25 u, under restraints that keep the channel whole, its back bonds free of anions, the anions apart and the film unpolarised. Then r²SCAN relaxed it for up to about eight steps at one k-point, with the channel's inner planes held, and lined up the two sides by the potentials at their atoms. The insulator's edges are medians over 6 cells of the glass alone, which PET-MAD quenched and r²SCAN relaxed. They are from PBE0 with 1/ε∞ of exact exchange, in one snapshot of PET-MAD's zero-point and 300 K vibrations. The channel's edges are HSE06's at r²SCAN's lattice, with the valence edge raised as spin–orbit coupling raises r²SCAN's. The code is our DFT code, but for the channel's lattice and spin–orbit shift and the glass's ε∞, which are VASP's.", "check_against_measurements": {"summary": "This method failed its check, against internal photoemission from one group on 12 channels and photoemission from seven groups on silicon. Between channels, a change in the insulator's conduction edge over the channel's valence edge was 0.68 eV off (root mean square), where 0.5 was allowed and predicting no change gives 0.70. A change of insulator was 0.69 eV off for electrons, against 0.64, and 0.87 for holes, against 0.92. Without silica, both were about twice as far off as predicting no change. Against internal photoemission, the conduction edges of insulators other than silica lay 0.5 eV too low on silicon, on average, and 0.5 eV too high on germanium. Barriers for holes were 0.7 eV too high on average, and Al₂O₃'s and HfO₂'s on silicon 0.9 to 2.3 eV too high. Nine of the alloy channels weren't compared, SiGe among them. The channel's gap, which the barrier for electrons subtracts, is unchecked, as are the density, the permittivity and the bonds.", "properties": {}}, "caveats": ["The potential feels no long-range field, and it sets where the ions near the interface end up, and so the interface's dipole. Melting eight pairs again in r²SCAN moved their mean barriers by up to 0.7 eV, and the standard errors leave that out.", "A stack has a gap if r²SCAN gives it over 0.3 eV at its one k-point. The others are averaged in, and the mean is unsound if they are the majority.", "By our own rule, a cell is partly crystallised if its cations' strongest Bragg peak is over half a perfect crystal's. Glassy ones have 0.15 to 0.4 of it, and some lie between.", "The hybrid's gaps of these glasses can miss those of real films by about 2 eV either way. Silica's is 9.9 eV against a measured 8.9 (Afanas'ev and Stesmans, 2000)."], "this_stack": {"electron_barrier_ev": null, "hole_barrier_ev": null, "r2scan_gap_at_one_k_point_ev": 0.035}, "mean_of_all_stacks": {"electron_barrier_ev": null, "hole_barrier_ev": null, "percent_with_a_gap": 20.0}, "partly_crystallised": false, "strongest_bragg_peak_of_the_cations": 0.195, "mean_atom_of_the_channel_faces": {"bonds_to_insulator_anions": 3.188, "bonds_to_insulator_cations": 0.188, "bonds_along_the_face": 0.0, "share_with_under_four_bonds": 0.0}, "largest_force_left_ev_angstrom": 0.109, "quench_ps": 13.8, "structure_from_learned_potential": {"lattice_angstrom": [[11.81, 0.0, 0.0], [0.0, 11.81, 0.0], [0.0, 0.0, 38.506]], "sites_fractional": [["In", 0.9961, 0.0012, 0.392], ["In", 0.2586, 0.236, 0.3806], ["In", 0.0346, 0.526, 0.3995], ["In", 0.2916, 0.7772, 0.3856], ["In", 0.5368, 0.0057, 0.3942], ["In", 0.742, 0.2404, 0.3788], ["In", 0.5037, 0.4976, 0.3739], ["In", 0.767, 0.7371, 0.3751], ["P", 0.1189, 0.3776, 0.3506], ["P", 0.3865, 0.1126, 0.3433], ["P", 0.1282, 0.8766, 0.3478], ["P", 0.3752, 0.6357, 0.3423], ["P", 0.6297, 0.3743, 0.3376], ["P", 0.8808, 0.1163, 0.3445], ["P", 0.6256, 0.8725, 0.3459], ["P", 0.9019, 0.6172, 0.3424], ["In", 0.0009, 0.2528, 0.3092], ["In", 0.2482, 0.0002, 0.3083], ["In", 0.0103, 0.7576, 0.307], ["In", 0.2424, 0.4971, 0.3092], ["In", 0.4963, 0.2442, 0.3065], ["In", 0.7489, 0.9989, 0.3077], ["In", 0.5039, 0.7564, 0.3057], ["In", 0.76, 0.5077, 0.3062], ["P", 0.125, 0.125, 0.2684], ["P", 0.375, 0.375, 0.2684], ["P", 0.125, 0.625, 0.2684], ["P", 0.375, 0.875, 0.2684], ["P", 0.625, 0.125, 0.2684], ["P", 0.875, 0.375, 0.2684], ["P", 0.625, 0.625, 0.2684], ["P", 0.875, 0.875, 0.2684], ["In", 0.0, 0.0, 0.23], ["In", 0.25, 0.25, 0.23], ["In", 0.0, 0.5, 0.23], ["In", 0.25, 0.75, 0.23], ["In", 0.5, 0.0, 0.23], ["In", 0.75, 0.25, 0.23], ["In", 0.5, 0.5, 0.23], ["In", 0.75, 0.75, 0.23], ["P", 0.125, 0.375, 0.1917], ["P", 0.375, 0.125, 0.1917], ["P", 0.125, 0.875, 0.1917], ["P", 0.375, 0.625, 0.1917], ["P", 0.625, 0.375, 0.1917], ["P", 0.875, 0.125, 0.1917], ["P", 0.625, 0.875, 0.1917], ["P", 0.875, 0.625, 0.1917], ["In", 0.0, 0.25, 0.1534], ["In", 0.25, 0.0, 0.1534], ["In", 0.0, 0.75, 0.1534], ["In", 0.25, 0.5, 0.1534], ["In", 0.5, 0.25, 0.1534], ["In", 0.75, 0.0, 0.1534], ["In", 0.5, 0.75, 0.1534], ["In", 0.75, 0.5, 0.1534], ["P", 0.125, 0.125, 0.115], ["P", 0.375, 0.375, 0.115], ["P", 0.125, 0.625, 0.115], ["P", 0.375, 0.875, 0.115], ["P", 0.625, 0.125, 0.115], ["P", 0.875, 0.375, 0.115], ["P", 0.625, 0.625, 0.115], ["P", 0.875, 0.875, 0.115], ["In", 0.9956, 0.0062, 0.0747], ["In", 0.2562, 0.2297, 0.0699], ["In", 0.0041, 0.4932, 0.0761], ["In", 0.2514, 0.7486, 0.0764], ["In", 0.5118, 0.9943, 0.0772], ["In", 0.7519, 0.2467, 0.0764], ["In", 0.4991, 0.5035, 0.0766], ["In", 0.7485, 0.7506, 0.0767], ["P", 0.1298, 0.3727, 0.0328], ["P", 0.4021, 0.0946, 0.0294], ["P", 0.1213, 0.8639, 0.0389], ["P", 0.3904, 0.6428, 0.0355], ["P", 0.6126, 0.366, 0.0405], ["P", 0.8859, 0.1443, 0.0388], ["P", 0.6467, 0.892, 0.0341], ["P", 0.8571, 0.6032, 0.043], ["In", 0.0431, 0.3036, 0.9744], ["In", 0.2333, 0.9141, 0.9815], ["In", 0.9693, 0.7463, 0.0093], ["In", 0.2765, 0.4965, 0.0027], ["In", 0.5203, 0.2428, 0.9918], ["In", 0.7793, 0.0177, 0.9938], ["In", 0.5164, 0.7771, 0.9965], ["In", 0.7423, 0.4725, 0.9995], ["O", 0.1239, 0.3742, 0.5024], ["O", 0.8965, 0.6978, 0.7744], ["O", 0.2498, 0.0862, 0.4804], ["O", 0.4925, 0.4639, 0.5291], ["O", 0.4645, 0.5199, 0.6547], ["O", 0.9853, 0.3553, 0.7029], ["P", 0.6253, 0.4457, 0.8508], ["Sn", 0.952, 0.7152, 0.7232], ["P", 0.4079, 0.345, 0.8715], ["P", 0.2562, 0.2923, 0.6612], ["O", 0.9543, 0.8206, 0.5479], ["O", 0.5411, 0.5926, 0.5969], ["O", 0.3636, 0.3844, 0.3936], ["P", 0.4181, 0.1901, 0.7177], ["P", 0.4654, 0.8285, 0.9071], ["O", 0.1731, 0.0026, 0.7628], ["P", 0.1381, 0.6503, 0.9554], ["O", 0.9481, 0.4929, 0.5505], ["O", 0.3356, 0.6761, 0.7122], ["P", 0.5899, 0.9901, 0.8653], ["P", 0.7622, 0.8753, 0.4347], ["O", 0.1039, 0.9031, 0.4312], ["Sn", 0.5072, 0.4082, 0.6913], ["O", 0.4305, 0.3757, 0.5939], ["Sn", 0.5935, 0.4482, 0.5764], ["O", 0.934, 0.9452, 0.8014], ["O", 0.8333, 0.769, 0.9745], ["P", 0.1083, 0.7705, 0.4386], ["O", 0.6655, 0.8889, 0.8557], ["O", 0.9623, 0.1548, 0.9595], ["O", 0.2125, 0.187, 0.6477], ["O", 0.3343, 0.5628, 0.6053], ["O", 0.4313, 0.076, 0.7047], ["P", 0.3174, 0.4332, 0.5992], ["O", 0.1003, 0.1785, 0.7189], ["P", 0.5048, 0.3386, 0.5198], ["Sn", 0.7966, 0.1948, 0.869], ["O", 0.4143, 0.1973, 0.9486], ["O", 0.2628, 0.9586, 0.9295], ["O", 0.9822, 0.7131, 0.8352], ["O", 0.6891, 0.4, 0.6174], ["O", 0.6358, 0.356, 0.9601], ["P", 0.0192, 0.0411, 0.966], ["O", 0.1468, 0.8565, 0.8811], ["O", 0.8266, 0.405, 0.5064], ["O", 0.6593, 0.5775, 0.3915], ["Sn", 0.7138, 0.3641, 0.4713], ["O", 0.8359, 0.3292, 0.9765], ["O", 0.537, 0.6675, 0.7425], ["O", 0.8901, 0.0806, 0.8926], ["O", 0.0712, 0.628, 0.9198], ["O", 0.5216, 0.2685, 0.722], ["P", 0.23, 0.908, 0.7834], ["P", 0.3358, 0.2995, 0.9459], ["O", 0.0725, 0.4721, 0.874], ["O", 0.1622, 0.2885, 0.4441], ["O", 0.1543, 0.7771, 0.9553], ["O", 0.5266, 0.7337, 0.8885], ["O", 0.9397, 0.2783, 0.8602], ["O", 0.8218, 0.8727, 0.4705], ["P", 0.3312, 0.4713, 0.4237], ["P", 0.9533, 0.0704, 0.8131], ["O", 0.5269, 0.9466, 0.901], ["O", 0.3544, 0.167, 0.4252], ["O", 0.6719, 0.9671, 0.4325], ["O", 0.2158, 0.521, 0.4157], ["O", 0.4233, 0.4868, 0.7286], ["O", 0.8355, 0.1181, 0.8226], ["O", 0.246, 0.5802, 0.9552], ["O", 0.7358, 0.3646, 0.8528], ["O", 0.9548, 0.9629, 0.9908], ["Sn", 0.2521, 0.0227, 0.4329], ["O", 0.5846, 0.462, 0.8154], ["O", 0.7312, 0.5219, 0.552], ["O", 0.0134, 0.9727, 0.9303], ["P", 0.9547, 0.472, 0.6808], ["O", 0.3755, 0.9884, 0.0044], ["O", 0.8531, 0.8878, 0.4042], ["O", 0.1319, 0.6594, 0.7388], ["O", 0.3937, 0.2701, 0.516], ["O", 0.3303, 0.6266, 0.769], ["O", 0.2103, 0.2803, 0.949], ["O", 0.4317, 0.7276, 0.6358], ["O", 0.6553, 0.0958, 0.875], ["O", 0.725, 0.5908, 0.6487], ["O", 0.0492, 0.5122, 0.6597], ["Sn", 0.0267, 0.8755, 0.8435], ["P", 0.7316, 0.519, 0.4197], ["O", 0.8559, 0.4202, 0.6575], ["P", 0.2505, 0.6968, 0.7433], ["O", 0.6679, 0.4081, 0.6816], ["Sn", 0.311, 0.2428, 0.4706], ["O", 0.0636, 0.6135, 0.9858], ["O", 0.9317, 0.0772, 0.4393], ["O", 0.8937, 0.5326, 0.8966], ["O", 0.3802, 0.3796, 0.9758], ["P", 0.7379, 0.2752, 0.9549], ["O", 0.5945, 0.1639, 0.3893], ["O", 0.0424, 0.0495, 0.8426], ["O", 0.772, 0.7095, 0.8265], ["O", 0.7091, 0.3854, 0.4166], ["O", 0.1491, 0.841, 0.806], ["O", 0.6906, 0.5324, 0.4574], ["O", 0.6373, 0.6748, 0.9734], ["O", 0.8533, 0.5505, 0.4136], ["O", 0.7705, 0.2633, 0.9172], ["P", 0.2498, 0.9247, 0.8924], ["Sn", 0.6867, 0.7207, 0.8705], ["O", 0.5395, 0.3833, 0.8768], ["O", 0.8916, 0.5346, 0.8136], ["O", 0.0203, 0.4496, 0.4489], ["O", 0.4474, 0.8127, 0.9456], ["O", 0.2275, 0.4147, 0.572], ["O", 0.1533, 0.0933, 0.3967], ["O", 0.4156, 0.2164, 0.8658], ["O", 0.9043, 0.8728, 0.8843], ["O", 0.8509, 0.6163, 0.5056], ["P", 0.8905, 0.9688, 0.9111], ["O", 0.3264, 0.2196, 0.744], ["P", 0.7552, 0.6847, 0.9558], ["O", 0.264, 0.8241, 0.7521], ["O", 0.3372, 0.9444, 0.801], ["O", 0.9071, 0.5489, 0.7091], ["P", 0.839, 0.5129, 0.5302], ["O", 0.0085, 0.1527, 0.7869], ["O", 0.691, 0.1618, 0.9712], ["O", 0.3416, 0.4094, 0.4589], ["O", 0.3706, 0.9258, 0.4082], ["O", 0.5894, 0.2959, 0.5477], ["O", 0.5597, 0.3194, 0.483], ["O", 0.2357, 0.7455, 0.437], ["O", 0.0539, 0.7447, 0.4738], ["Sn", 0.124, 0.5209, 0.5384], ["P", 0.097, 0.3067, 0.718], ["O", 0.3518, 0.834, 0.8861], ["Sn", 0.1729, 0.1718, 0.7694], ["O", 0.1391, 0.0622, 0.9774], ["O", 0.6659, 0.552, 0.8711], ["O", 0.7788, 0.2096, 0.4619], ["Sn", 0.3465, 0.1053, 0.8292], ["P", 0.4285, 0.6123, 0.7386], ["O", 0.2662, 0.3946, 0.6357], ["O", 0.9786, 0.2556, 0.4725], ["P", 0.7299, 0.4674, 0.65], ["Sn", 0.9129, 0.7771, 0.5039], ["O", 0.4271, 0.5586, 0.4206], ["O", 0.1253, 0.3435, 0.7551], ["Sn", 0.9086, 0.4343, 0.8535], ["O", 0.3611, 0.364, 0.9106], ["O", 0.1908, 0.3538, 0.6921], ["O", 0.3805, 0.2846, 0.6781], ["O", 0.8018, 0.5643, 0.9572], ["O", 0.4998, 0.0148, 0.8386], ["O", 0.2699, 0.0249, 0.8689], ["O", 0.0471, 0.7056, 0.4094], ["O", 0.028, 0.43, 0.9383], ["O", 0.8985, 0.2663, 0.411], ["P", 0.0185, 0.5098, 0.9082], ["P", 0.8865, 0.6663, 0.8121], ["O", 0.797, 0.9604, 0.9376], ["P", 0.8972, 0.1981, 0.4445], ["O", 0.3458, 0.4136, 0.8467], ["P", 0.4505, 0.6113, 0.6256], ["P", 0.0738, 0.3498, 0.4668], ["O", 0.743, 0.7301, 0.9184], ["O", 0.7121, 0.7586, 0.4263]]}, "structure_after_r2scan": {"lattice_angstrom": [[11.81, 0.0, 0.0], [0.0, 11.81, 0.0], [0.0, 0.0, 38.506]], "sites_fractional": [["In", 0.994, 0.9941, 0.3947], ["In", 0.2476, 0.2364, 0.3874], ["In", 0.0342, 0.5205, 0.4047], ["In", 0.2898, 0.7735, 0.3889], ["In", 0.5411, 0.9894, 0.4015], ["In", 0.7337, 0.2356, 0.3807], ["In", 0.4992, 0.4946, 0.3767], ["In", 0.7602, 0.7318, 0.3772], ["P", 0.1134, 0.3791, 0.3512], ["P", 0.3701, 0.1294, 0.3429], ["P", 0.1288, 0.8721, 0.3493], ["P", 0.3729, 0.6343, 0.3444], ["P", 0.6271, 0.3732, 0.3395], ["P", 0.879, 0.1128, 0.3465], ["P", 0.6202, 0.8707, 0.3474], ["P", 0.8976, 0.6159, 0.3434], ["In", 0.9975, 0.2496, 0.3097], ["In", 0.246, 0.9959, 0.3087], ["In", 0.0082, 0.7553, 0.3076], ["In", 0.2412, 0.4967, 0.3098], ["In", 0.4978, 0.2458, 0.3061], ["In", 0.7474, 0.9975, 0.3087], ["In", 0.5007, 0.7525, 0.3063], ["In", 0.7576, 0.505, 0.3066], ["P", 0.125, 0.125, 0.2684], ["P", 0.375, 0.375, 0.2684], ["P", 0.125, 0.625, 0.2684], ["P", 0.375, 0.875, 0.2684], ["P", 0.625, 0.125, 0.2684], ["P", 0.875, 0.375, 0.2684], ["P", 0.625, 0.625, 0.2684], ["P", 0.875, 0.875, 0.2684], ["In", 0.0, 0.0, 0.23], ["In", 0.25, 0.25, 0.23], ["In", 0.0, 0.5, 0.23], ["In", 0.25, 0.75, 0.23], ["In", 0.5, 0.0, 0.23], ["In", 0.75, 0.25, 0.23], ["In", 0.5, 0.5, 0.23], ["In", 0.75, 0.75, 0.23], ["P", 0.125, 0.375, 0.1917], ["P", 0.375, 0.125, 0.1917], ["P", 0.125, 0.875, 0.1917], ["P", 0.375, 0.625, 0.1917], ["P", 0.625, 0.375, 0.1917], ["P", 0.875, 0.125, 0.1917], ["P", 0.625, 0.875, 0.1917], ["P", 0.875, 0.625, 0.1917], ["In", 0.0, 0.25, 0.1534], ["In", 0.25, 0.0, 0.1534], ["In", 0.0, 0.75, 0.1534], ["In", 0.25, 0.5, 0.1534], ["In", 0.5, 0.25, 0.1534], ["In", 0.75, 0.0, 0.1534], ["In", 0.5, 0.75, 0.1534], ["In", 0.75, 0.5, 0.1534], ["P", 0.125, 0.125, 0.115], ["P", 0.375, 0.375, 0.115], ["P", 0.125, 0.625, 0.115], ["P", 0.375, 0.875, 0.115], ["P", 0.625, 0.125, 0.115], ["P", 0.875, 0.375, 0.115], ["P", 0.625, 0.625, 0.115], ["P", 0.875, 0.875, 0.115], ["In", 0.0018, 0.002, 0.0751], ["In", 0.2528, 0.2364, 0.0712], ["In", 0.0029, 0.4961, 0.0764], ["In", 0.2471, 0.7516, 0.0763], ["In", 0.5041, 0.0016, 0.0769], ["In", 0.7437, 0.2582, 0.0779], ["In", 0.4948, 0.5074, 0.0776], ["In", 0.7452, 0.7532, 0.077], ["P", 0.1177, 0.3701, 0.0329], ["P", 0.3947, 0.1099, 0.0312], ["P", 0.1222, 0.8671, 0.0376], ["P", 0.3798, 0.6368, 0.0359], ["P", 0.6064, 0.3717, 0.0411], ["P", 0.8525, 0.1177, 0.0435], ["P", 0.6344, 0.8902, 0.0352], ["P", 0.8573, 0.6082, 0.0437], ["In", 0.032, 0.3066, 0.9736], ["In", 0.2371, 0.9257, 0.979], ["In", 0.9623, 0.7548, 0.0094], ["In", 0.2613, 0.496, 0.0023], ["In", 0.5089, 0.2526, 0.9921], ["In", 0.7585, 0.0063, 0.991], ["In", 0.5044, 0.7698, 0.999], ["In", 0.7416, 0.477, 0.0023], ["O", 0.1417, 0.3391, 0.5004], ["O", 0.8649, 0.7062, 0.7763], ["O", 0.2302, 0.085, 0.4837], ["O", 0.4943, 0.4558, 0.5322], ["O", 0.4457, 0.4982, 0.6569], ["O", 0.9631, 0.3519, 0.7081], ["P", 0.6064, 0.4509, 0.8531], ["Sn", 0.9175, 0.7086, 0.7236], ["P", 0.3902, 0.3449, 0.8715], ["P", 0.2334, 0.2751, 0.6608], ["O", 0.9519, 0.8236, 0.5503], ["O", 0.5271, 0.5794, 0.6007], ["O", 0.3577, 0.3811, 0.3964], ["P", 0.3957, 0.1707, 0.7145], ["P", 0.4481, 0.8483, 0.9132], ["O", 0.1513, 0.9922, 0.764], ["P", 0.1415, 0.6574, 0.954], ["O", 0.9508, 0.4778, 0.5523], ["O", 0.2961, 0.6563, 0.7141], ["P", 0.5736, 0.9986, 0.8678], ["P", 0.7647, 0.8649, 0.438], ["O", 0.0998, 0.8977, 0.4352], ["Sn", 0.485, 0.3923, 0.6944], ["O", 0.4181, 0.3632, 0.5956], ["Sn", 0.5869, 0.4377, 0.58], ["O", 0.9187, 0.9479, 0.8029], ["O", 0.8116, 0.775, 0.9782], ["P", 0.1062, 0.7655, 0.442], ["O", 0.6463, 0.8939, 0.8603], ["O", 0.9451, 0.1542, 0.966], ["O", 0.1893, 0.1682, 0.6489], ["O", 0.3198, 0.5489, 0.6079], ["O", 0.4117, 0.0576, 0.7009], ["P", 0.3051, 0.4198, 0.6], ["O", 0.0733, 0.1701, 0.7199], ["P", 0.5024, 0.329, 0.5232], ["Sn", 0.7837, 0.202, 0.8704], ["O", 0.4018, 0.1954, 0.9495], ["O", 0.2386, 0.9866, 0.9279], ["O", 0.96, 0.719, 0.8362], ["O", 0.6702, 0.3877, 0.6231], ["O", 0.6261, 0.3592, 0.9614], ["P", 0.004, 0.0398, 0.9697], ["O", 0.1302, 0.8628, 0.883], ["O", 0.8172, 0.3961, 0.5105], ["O", 0.6574, 0.5713, 0.3941], ["Sn", 0.7084, 0.3582, 0.474], ["O", 0.8262, 0.3319, 0.979], ["O", 0.4998, 0.6455, 0.7432], ["O", 0.88, 0.0921, 0.8957], ["O", 0.0655, 0.6366, 0.9201], ["O", 0.4992, 0.248, 0.7219], ["P", 0.2157, 0.9014, 0.7841], ["P", 0.322, 0.296, 0.9462], ["O", 0.06, 0.4782, 0.8748], ["O", 0.1522, 0.2826, 0.4395], ["O", 0.1767, 0.7798, 0.9525], ["O", 0.5155, 0.7483, 0.9], ["O", 0.9249, 0.287, 0.861], ["O", 0.8268, 0.8593, 0.4732], ["P", 0.3276, 0.4669, 0.4268], ["P", 0.9376, 0.0727, 0.8145], ["O", 0.5085, 0.9646, 0.9043], ["O", 0.3489, 0.1648, 0.4309], ["O", 0.6738, 0.9571, 0.4382], ["O", 0.2129, 0.5194, 0.4189], ["O", 0.3864, 0.4652, 0.7297], ["O", 0.8207, 0.1204, 0.825], ["O", 0.2396, 0.5741, 0.9539], ["O", 0.7199, 0.3753, 0.8571], ["O", 0.9372, 0.9586, 0.9932], ["Sn", 0.2487, 0.0195, 0.4366], ["O", 0.5697, 0.4654, 0.8173], ["O", 0.7352, 0.5072, 0.5596], ["O", 0.998, 0.9772, 0.9332], ["P", 0.9268, 0.4699, 0.6881], ["O", 0.3635, 0.0, 0.0091], ["O", 0.8504, 0.8809, 0.4066], ["O", 0.0959, 0.6588, 0.7447], ["O", 0.3891, 0.2648, 0.5195], ["O", 0.2959, 0.6079, 0.7709], ["O", 0.1967, 0.2755, 0.9503], ["O", 0.4157, 0.7085, 0.6418], ["O", 0.6415, 0.1038, 0.8766], ["O", 0.7005, 0.5806, 0.6543], ["O", 0.0219, 0.5226, 0.67], ["Sn", 0.0132, 0.8785, 0.8441], ["P", 0.7288, 0.5074, 0.4213], ["O", 0.8354, 0.4143, 0.663], ["P", 0.2177, 0.6842, 0.7463], ["O", 0.6473, 0.3978, 0.6873], ["Sn", 0.2949, 0.2411, 0.4761], ["O", 0.0673, 0.6321, 0.9857], ["O", 0.9224, 0.071, 0.4407], ["O", 0.8836, 0.5406, 0.8988], ["O", 0.3662, 0.3775, 0.976], ["P", 0.7278, 0.2783, 0.9567], ["O", 0.5905, 0.1448, 0.3883], ["O", 0.0263, 0.0531, 0.8442], ["O", 0.7489, 0.7141, 0.8303], ["O", 0.6942, 0.376, 0.4192], ["O", 0.1412, 0.8388, 0.8099], ["O", 0.695, 0.5256, 0.4596], ["O", 0.6189, 0.6825, 0.9691], ["O", 0.8521, 0.5272, 0.414], ["O", 0.7635, 0.2669, 0.9195], ["P", 0.2319, 0.9353, 0.8924], ["Sn", 0.6649, 0.726, 0.8744], ["O", 0.5209, 0.3818, 0.8778], ["O", 0.8687, 0.5417, 0.8156], ["O", 0.0212, 0.447, 0.4558], ["O", 0.425, 0.8458, 0.9521], ["O", 0.2174, 0.4053, 0.5719], ["O", 0.1514, 0.0849, 0.3992], ["O", 0.3965, 0.2168, 0.865], ["O", 0.8929, 0.883, 0.8848], ["O", 0.844, 0.6087, 0.5118], ["P", 0.8791, 0.9765, 0.9117], ["O", 0.3057, 0.1946, 0.7419], ["P", 0.7428, 0.6898, 0.9564], ["O", 0.2463, 0.8105, 0.7548], ["O", 0.3252, 0.9441, 0.7991], ["O", 0.8698, 0.5381, 0.7169], ["P", 0.8365, 0.5008, 0.5349], ["O", 0.9922, 0.1542, 0.7881], ["O", 0.6817, 0.1654, 0.9736], ["O", 0.3335, 0.4038, 0.4619], ["O", 0.3701, 0.9233, 0.4121], ["O", 0.5834, 0.2852, 0.5519], ["O", 0.5571, 0.309, 0.4865], ["O", 0.2338, 0.7416, 0.44], ["O", 0.0559, 0.7363, 0.4777], ["Sn", 0.1235, 0.5023, 0.5357], ["P", 0.0772, 0.2982, 0.7187], ["O", 0.3366, 0.8445, 0.8914], ["Sn", 0.155, 0.1629, 0.7688], ["O", 0.1225, 0.0605, 0.9821], ["O", 0.6341, 0.5593, 0.8747], ["O", 0.7738, 0.204, 0.465], ["Sn", 0.3349, 0.1056, 0.8272], ["P", 0.3908, 0.5912, 0.7395], ["O", 0.246, 0.3751, 0.6347], ["O", 0.9754, 0.2466, 0.4737], ["P", 0.7081, 0.4575, 0.6555], ["Sn", 0.9143, 0.7648, 0.5073], ["O", 0.425, 0.5524, 0.4243], ["O", 0.1183, 0.3349, 0.7547], ["Sn", 0.8931, 0.4432, 0.8553], ["O", 0.3431, 0.3597, 0.9108], ["O", 0.1637, 0.3406, 0.69], ["O", 0.3565, 0.2692, 0.6788], ["O", 0.7916, 0.5708, 0.9599], ["O", 0.4855, 0.0191, 0.8403], ["O", 0.2534, 0.0242, 0.8653], ["O", 0.0422, 0.7001, 0.4135], ["O", 0.0203, 0.4411, 0.9399], ["O", 0.8901, 0.2634, 0.4134], ["P", 0.0096, 0.5187, 0.909], ["P", 0.8617, 0.6738, 0.8138], ["O", 0.7814, 0.9621, 0.9369], ["P", 0.8892, 0.1919, 0.4462], ["O", 0.3275, 0.4161, 0.8475], ["P", 0.4348, 0.5951, 0.629], ["P", 0.0723, 0.3354, 0.4663], ["O", 0.7484, 0.7306, 0.9184], ["O", 0.7123, 0.7496, 0.4292]]}, "definitions": "The barrier for holes is the channel's valence edge less the insulator's, and that for electrons is the insulator's conduction edge less the channel's. By our own rule, the glass's valence edge passes over one filled level for every 20 anions, which in oxides usually puts it 0.2 to 0.7 eV under the highest, and with nitrogen can put it further. Its conduction edge passes over up to as many empty levels that are spread over fewer than ten atoms.", "notes_on_the_results": {"why_null": "Most of this design's stacks have no gap, so charge can cross their interfaces and pin the line-up. The mean barriers are left null, as are those of each stack with no gap."}, "run_times": ["r²SCAN and HSE06 on the channel's crystal in our DFT code (8 atoms): 28 s on 16 vCPUs (AMD EPYC).", "melt, quench and vibrations of the glass with PET-MAD, 6 runs (114 atoms): 1,634 to 2,052 s each on 4 vCPUs (AMD EPYC, Intel Xeon).", "r²SCAN relaxation of the glass in our DFT code, 6 runs (114 atoms): 377 to 1,208 s each on 16 vCPUs (AMD EPYC, Intel Xeon).", "levels of the glass in our DFT code, once with HSE06 and twice with dielectric-dependent PBE0, 6 runs (114 atoms): 309 to 858 s each on 16 vCPUs (AMD EPYC, Intel Xeon).", "melt and quench of the insulator on the channel with PET-MAD, 10 runs (254 atoms): 630 to 1,626 s each on 16 vCPUs (AMD EPYC, Intel Xeon).", "r²SCAN relaxation of the stack in our DFT code, 10 runs (254 atoms): 309 to 1,168 s each on 16 vCPUs (AMD EPYC, Intel Xeon)."]}